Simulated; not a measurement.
{"formula": "NaMnCrCl6", "space_group": "P-31c", "property": "magnetic ordering temperature, exchange couplings and magnons", "method": {"name": "r²SCAN+U (U = 1.7 eV on Mn and 1 eV on Cr) fit to collinear orders' energies, with a classical Monte Carlo", "program": "The DFT code and UppASD 6.0.2", "known_error": "On oxides and fluorides with a U it was mostly too low, and came within a quarter of the measured ordering temperature for 7 of 9 in our first test but only 1 of 11 in a second, where it gave 0.1 to 2 times the measured one, and it was far too high for a ferromagnetic iodide."}, "notes": ["These values belong to the calculated collinear order, which may well not be the real one, and another order would have others.", "The couplings are from the energies of collinear orders, with the relaxed crystal held. 12 runs were made, in cells of up to 36 atoms. The k-meshes have 12 to 32 points.", "The Curie–Weiss temperature is much rougher than an ordering temperature, and can have the wrong sign where couplings compete.", "A coupling's neighbours are the number of such pairs that an atom of its first site has, on average.", "With a U the couplings and magnons may still be too strong. Classical spins order too low, which can hide that in the temperature.", "The remaining notes are on the crystal's structure and ground state.", "In our tests on five chlorides and bromides, the gap in r²SCAN with a U was up to 1.5 eV too narrow.", "r²SCAN+U can choose the wrong magnetic order, or give one to a crystal that really has none."], "caution": "Some of these results are doubtful; see the notes after them.", "values": {"curie_temperature_K": 4.3, "mean_field_temperature_K": 12, "curie_weiss_temperature_K": 10, "model_keeps_the_order": true, "magnon_bandwidth_meV": 3.2, "mean_spins_with_what_they_induce_μB": {"Mn": 5.0, "Cr": 3.0}, "chief_couplings": [{"pair": "Mn–Cr", "distance_Å": 3.66, "neighbours": 3, "J_meV": 1.01}]}, "structure": {"cell": {"a": 6.337, "c": 12.132}, "sites": [["Na", "2b", 0, 0, 0], ["Mn", "2c", "1/3", "2/3", 0.25], ["Cr", "2d", "2/3", "1/3", 0.25], ["Cl", "12i", 0.0206, 0.3707, 0.6372]], "relaxed_in": "r²SCAN+U (U = 1.7 eV on Mn and 1 eV on Cr)", "starting_structure": "a calculated one from the Alexandria database"}, "ground_state": {"method": "r²SCAN+U", "program": "dft", "energy_above_hull_meV_per_atom": 2, "magnetic_order": "ferromagnetic", "kind_of_order_is_decided_in_this_method": false}, "notes_on_the_results": {"notes": ["They are fitted to E = −Σ J e·e over pairs of unit vectors, so a positive J favours parallel spins. There are 7 couplings, out to 7.3 Å, which take in those of longer bonds. Of the couplings, 6 are too small to tell from none, and taken as none. The fit misses the energies by 0.18 meV per spin, where those energies span 3.3 meV per spin. So large a misfit could hide weak couplings that matter, so the results are rough.", "All of one atom's couplings add up to: Mn +3.03, Cr +3.03 meV.", "In the model this order is stable against every small turn, so no spiral, canting or other order lies lower.", "In one direction its order has next to no stiffness, since its layers or chains are hardly coupled or since couplings cancel, and a lone layer or chain of such spins never quite orders. So the Monte Carlo's figure is only an estimate: the temperature at which the order spreads across the finite sample that was simulated, or across one of its layers. Whether and where the real crystal orders would depend on its anisotropy and on quantum fluctuations, which are left out.", "The magnons are from linear spin-wave theory without anisotropy, and some spins twist almost freely, at least in one direction, so no stiffness is given for the long waves.", "With the same couplings, quantum spins that all had one S would have mean-field and Curie–Weiss temperatures (S + 1)/S times as large as these classical ones. But the model's moments differ in size, and if the real spins do too, no such factor holds.", "The remaining notes are on the crystal's structure and ground state.", "The magnetic order is undecided, since the lowest states are too close to rank with confidence."]}, "run_times": {"this_property": ["r²SCAN+U single point, 5 runs (18 atoms, 32 k-points, spin-polarised): 22 to 33 s each on 4 vCPUs (Intel Xeon), summing to 2.3 min.", "r²SCAN+U single point, 7 runs (36 atoms, 12 k-points, spin-polarised): 7 to 38 s each on 16 vCPUs, summing to 3.0 min.", "UppASD, classical Heisenberg Monte Carlo temperature scan with the model's ground state and spin waves (4 spins and 6 couplings per cell, supercells of some thousands of spins): 35 s on 16 vCPUs (AMD EPYC).", "Together these used 67 vCPU-minutes."]}}